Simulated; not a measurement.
{"formula": "MoRh2Pt6", "space_group": "P4_2/mnm", "property": "optical response and colour of a metal", "method": {"name": "r²SCAN", "program": "dft", "known_error": "In our tests on 21 metals, its reflectance near 633 nm missed the measured one by 4 percentage points in the median, but by 19 to 28 in copper, TiN and AuAl₂, and in an earlier test by 38 in VN."}, "notes": ["The spectrum is that of independent particles, without local fields or spin–orbit coupling. The free electrons' damping isn't calculated, but taken as 0.1 eV. The transitions between bands are smeared by 0.1 eV, and their lifetimes, which would smooth peaks and dips, are left out.", "A reflectance is a flat surface's at normal incidence, and the colour is that of its mirror reflection in daylight. They and ε are means over polarisations. The film is free-standing and has that mean ε, and the sunlight is AM1.5G. The sphere is far smaller than the wavelength, and a value for a range is a mean over photon energy.", "The lowest plasmon is taken as the first energy at which ε₁ rises through zero with an ε₂ under 2, or under 5 if that zero is sharp."], "values": {"unscreened_plasma_energy_of_free_electrons_eV": 4.73, "least_unscreened_plasma_energy_over_polarisations_eV": 4.49, "polarisation_of_plasmon_and_onset": "none, as they are those of the mean ε", "lowest_plasmon_eV": null, "interband_onset_eV": null, "reflectance_percent": {"450 nm": 73, "550 nm": 76, "633 nm": 77, "650 nm": 77}, "permittivity_at_633_nm": {"ε1": -28, "ε2": 42}, "interband_ε2": {"0.5 eV": 125, "0.75 eV": 86, "1 eV": 88, "1.25 eV": 85, "1.5 eV": 64, "2 eV": 40, "3 eV": 17, "5 eV": 5.8}, "plasmonic_quality_−ε1/ε2_at_633_nm": 0.66, "colour_CIELAB": {"L*": 90, "a*": 0, "b*": 2, "C*": 2}, "sunlight_absorbed_by_an_opaque_piece_percent": 24, "daylight_through_a_10_nm_film_percent": 10, "width_of_hyperbolic_range_eV": 0.0, "absorption_of_a_small_sphere_in_water_um2_per_um3": {"400 to 700 nm": 7.6, "700 to 1350 nm": 1.9}, "mean_interband_ε2_from_800_to_2500_nm": 86}, "structure": {"cell": {"a": 8.311, "c": 3.88}, "sites": [["Mo", "2a", 0, 0, 0], ["Rh", "4f", 0.3407, 0.3407, 0], ["Pt", "4g", 0.3383, 0.6617, 0], ["Pt", "8i", -0.0002, 0.328, 0]], "relaxed_in": "r²SCAN", "starting_structure": "a guess, made by putting other elements into another crystal's structure, and relaxing or resizing it with learned potentials"}, "ground_state": {"method": "r²SCAN", "program": "dft", "energy_above_hull_meV_per_atom": 0, "magnetic_order": "none"}, "notes_on_the_results": {"notes": ["The free electrons' plasma energy is 4.73 eV (4.8 across c and 4.5 along c). The mean ε₁ first rises through zero at 8.86 eV, but with an ε₂ of 3.4 that is too damped to count as a plasmon. With such a loss a zero counts only if its width is under a fifth of its energy, and this one's width is more than that energy. The mean ε has no plasmon up to 24 eV.", "The mean ε₂ of the transitions between bands is already over 1 at 0.3 eV, the lowest energy that is looked at, so no onset is given.", "The absorption of a small sphere of it in water has no strong, clear peak between 0.5 and 5 eV, but rises to 81 μm² per μm³ by 5 eV. The sphere's plasmon needs ε₁ near −3.5 and a small ε₂.", "From 0.89 eV to 1.04 eV, ε₁ is negative for one polarisation and positive for another. But to count as hyperbolic it has to be larger in size than ε₂ in both, and no such range is 0.05 eV wide. Within that stretch it comes nearest at 0.96 eV, where ε is −4.9 + 87i across c and 4.1 + 89i along c."]}, "run_times": {"this_property": ["r²SCAN single point with independent-particle optics (18 atoms, 216 k-points, 332 bands, k·p interpolation between the k-points): 11 min on 4 vCPUs (Intel Xeon)."]}}